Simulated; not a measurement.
{"formula": "CrTa3(PO4)6", "space_group": "R3", "property": "dielectric response", "method": {"name": "r²SCAN+U (U = 1 eV on Cr) finite displacements for the vibrations and the Born charges, by forces and Berry phases, and HSE06 perturbation theory for the electronic permittivity, at 0 K, in its magnetic order", "program": "dft", "known_error": "In our tests of this method on magnetic insulators in which HSE06 gave a value, most of them with a U, the electronic permittivity was typically 5% from the measured one (12 crystals, whose mean errors reached 10%), and the static one typically 7% (15, many measured at room temperature, whose mean errors reached 21%)."}, "notes": ["Perturbation theory here doesn't take r²SCAN with spin, so the electronic permittivity is HSE06's, on the same structure.", "The indices and the reflectance, at normal incidence, hold well below the gap and above the vibrations, and the polarisability is by Clausius and Mossotti's relation. A single permittivity is a mean over directions, and the single index and the reflectance follow from the mean electronic permittivity. The principal indices are listed lowest first, and the birefringence is their spread.", "Tensors have x along a and y in the plane of a and b, and a Born tensor is that of the atom at its site's listed position, with a row for each direction of the field. An element's sites are numbered in the structure's order.", "The listed frequencies are harmonic, at Γ and transverse, with each degenerate set given once. Stability away from Γ wasn't calculated.", "The static permittivity is for a cell that keeps its shape, so it leaves out any part from a piezoelectric strain.", "The values leave out spin–orbit coupling.", "The remaining notes are on the crystal's structure and ground state.", "In our tests on oxides, the gap in r²SCAN with a U missed measured ones by 0.5 eV on average, and was about as often too wide as too narrow.", "r²SCAN+U can choose the wrong magnetic order, or give one to a crystal that really has none."], "caution": "The crystal's structure or ground state is in some doubt; see the notes after the results.", "values": {"static_permittivity": 9.01, "electronic_permittivity": 2.96, "ionic_permittivity": 6.06, "refractive_index": 1.72, "principal_refractive_indices": [1.702, 1.727, 1.727], "birefringence": 0.025, "reflectance_below_the_gap": 0.07, "electronic_polarisability_Å3_per_formula_unit": 44.7, "static_permittivity_tensor": [[9.09, 0, 0], [0, 9.09, 0], [0, 0, 8.85]], "electronic_permittivity_tensor": [[2.98, 0, 0], [0, 2.98, 0], [0, 0, 2.9]], "born_charges_e": [{"site": "Cr", "mean": 3.79, "tensor": [[3.84, -0.12, 0], [0.12, 3.84, 0], [0, 0, 3.71]]}, {"site": "Ta1", "mean": 6.88, "tensor": [[7.0, -0.2, 0], [0.2, 7.0, 0], [0, 0, 6.65]]}, {"site": "Ta2", "mean": 6.85, "tensor": [[6.9, -0.02, 0], [0.02, 6.9, 0], [0, 0, 6.73]]}, {"site": "Ta3", "mean": 6.87, "tensor": [[6.85, -0.5, 0], [0.5, 6.85, 0], [0, 0, 6.92]]}, {"site": "P1", "mean": 4.65, "tensor": [[4.74, 0.07, 0.76], [-0.43, 4.9, -0.06], [1.28, 0.63, 4.31]]}, {"site": "P2", "mean": 4.6, "tensor": [[4.18, 0.04, 0.33], [-0.51, 5.18, 0.27], [0.83, 0.95, 4.44]]}, {"site": "O1", "mean": -2.38, "tensor": [[-2.37, 1.77, -0.9], [1.45, -3.01, 1.1], [-0.89, 1.39, -1.75]]}, {"site": "O2", "mean": -2.2, "tensor": [[-1.48, 0.69, -0.81], [0.88, -2.51, 1.46], [-0.91, 1.19, -2.62]]}, {"site": "O3", "mean": -2.39, "tensor": [[-1.51, 1.11, 0.52], [1.05, -3.86, -1.28], [0.76, -1.71, -1.8]]}, {"site": "O4", "mean": -1.79, "tensor": [[-1.44, 0.38, 0.44], [0.59, -1.84, -0.92], [0.45, -0.79, -2.08]]}, {"site": "O5", "mean": -2.38, "tensor": [[-1.52, -1.07, -0.61], [-1.05, -3.8, -1.31], [-0.78, -1.53, -1.81]]}, {"site": "O6", "mean": -2.21, "tensor": [[-1.58, -0.83, -0.91], [-0.77, -2.41, -1.61], [-0.59, -1.32, -2.62]]}, {"site": "O7", "mean": -1.85, "tensor": [[-3.01, 0.16, -0.72], [0.41, -1.13, 0.1], [-1.12, -0.04, -1.4]]}, {"site": "O8", "mean": -2.2, "tensor": [[-2.84, 0.02, -1.57], [0.16, -1.08, 0.16], [-1.63, 0.07, -2.67]]}], "infrared_active_frequencies_cm-1": [55, 89, 113, 115, 126, 134, 136, 150, 152, 159, 176, 177, 196, 207, 215, 228, 236, 245, 262, 267, 276, 289, 308, 309, 317, 318, 338, 352, 368, 379, 380, 410, 424, 425, 438, 446, 448, 455, 545, 553, 564, 567, 576, 589, 590, 595, 636, 638, 659, 665, 938, 945, 951, 962, 969, 980, 1069, 1071, 1079, 1128, 1163, 1170, 1182, 1219, 1225, 1302], "permittivity_that_each_adds": [0.0, 0.01, 0.01, 0.0, 0.06, 0.04, 0.04, 0.1, 0.0, 0.18, 0.0, 0.3, 0.02, 0.04, 0.01, 0.35, 0.24, 0.05, 0.23, 0.39, 0.23, 0.18, 0.0, 0.24, 0.13, 0.21, 0.92, 0.42, 0.07, 0.12, 0.0, 0.01, 0.0, 0.03, 0.0, 0.01, 0.01, 0.01, 0.01, 0.0, 0.01, 0.0, 0.02, 0.0, 0.0, 0.0, 0.05, 0.0, 0.01, 0.0, 0.57, 0.3, 0.09, 0.01, 0.04, 0.08, 0.01, 0.04, 0.02, 0.0, 0.05, 0.05, 0.07, 0.0, 0.01, 0.0], "other_optical_frequencies_cm-1": [], "highest_polar_longitudinal_frequency_cm-1": 1306}, "structure": {"cell": {"a": 8.597, "c": 22.245}, "sites": [["Cr", "3a", 0, 0, 0.0007], ["Ta", "3a", 0, 0, 0.2158], ["Ta", "3a", 0, 0, 0.4986], ["Ta", "3a", 0, 0, 0.7132], ["P", "9b", 0.0041, 0.2795, 0.104], ["P", "9b", 0.0078, 0.7176, 0.6073], ["O", "9b", 0.0115, 0.8194, 0.2649], ["O", "9b", 0.0155, 0.8235, 0.5504], ["O", "9b", 0.0492, 0.2107, 0.7608], ["O", "9b", 0.0576, 0.2098, 0.0511], ["O", "9b", 0.1525, 0.4749, 0.1158], ["O", "9b", 0.1608, 0.4725, 0.8289], ["O", "9b", 0.1818, 0.7223, 0.6156], ["O", "9b", 0.1749, 0.7113, 0.3272]], "relaxed_in": "r²SCAN+U (U = 1 eV on Cr)", "starting_structure": "a guess, made by putting other elements into another crystal's structure, and relaxing or resizing it with learned potentials"}, "ground_state": {"method": "r²SCAN+U", "program": "dft", "energy_above_hull_meV_per_atom": 0, "magnetic_order": "ferromagnetic", "kind_of_order_is_decided_in_this_method": false}, "notes_on_the_results": {"notes": ["Of the 6.06 that the ions add to the mean permittivity, 0.92 comes from the vibration at 338 cm⁻¹ (kinetic energy 74% O and 17% Cr) and 0.57 from that at 938 cm⁻¹ (66% O and 34% P). The lowest vibration that adds 0.1 or more is at 159 cm⁻¹ (63% O, 21% P and 16% Ta), and adds 0.18. The polar vibrations' mean frequency, weighted by what each adds and taken over inverse squares, is 284 cm⁻¹. That leaves out those under 134 cm⁻¹, which together add only 0.07.", "The lowest optical vibration's kinetic energy is 85% O, and the highest one's 64% O and 36% P.", "For comparison, the crystal was relaxed again and calculated wholly in PBEsol, with a U of 2.8 eV on Cr. Its volume there is 0.9% larger. Its gap on the k-mesh is then 3.16 eV. That gives a mean electronic permittivity of 3.37 and a static one of 9.66, with the lowest vibration at 56 cm⁻¹. That relaxation, and any run in PBEsol with phonons or Berry phases, count in this record's times, but not in its values.", "The remaining notes are on the crystal's structure and ground state.", "The magnetic order is undecided, since the lowest states are too close to rank with confidence. The spins lie 8.6 Å or more apart and hardly couple, so they would be paramagnetic at all but the lowest temperatures."]}, "run_times": {"this_property": ["r²SCAN+U finite-difference Γ-point phonons with their ground state (34 atoms, 25 k-points, spin-polarised): 17 min on 16 vCPUs (Intel Xeon).", "r²SCAN+U single point with Berry-phase polarisation, 69 runs (34 atoms, 3×3×3 k-mesh, spin-polarised): 9 to 68 s each on 16 vCPUs, summing to 40 min.", "HSE06 single point (34 atoms, 9 k-points, spin-polarised): 1.7 min on 16 vCPUs (Intel Xeon).", "HSE06 DFPT permittivity and Born charges with their ground state (34 atoms, 9 k-points, further k-points of its own for the field's response, spin-polarised): 9.0 min on 32 vCPUs (Intel Xeon).", "PBEsol+U single point (34 atoms, 25 k-points, spin-polarised): 31 s on 4 vCPUs (Intel Xeon).", "PBEsol+U single point (34 atoms, 98 k-points, spin-polarised): 35 s on 16 vCPUs (Intel Xeon).", "PBEsol+U relaxation (34 atoms, 25 k-points, spin-polarised, 6 steps): 25 s on 16 vCPUs (Intel Xeon).", "PBEsol+U single point with band energies, 2 runs (34 atoms, 98 k-points, bands at 45 k-points, spin-polarised): 67 to 86 s each on 16 vCPUs (Intel Xeon).", "PBEsol+U DFPT Γ-point phonons, permittivity and Born charges with their ground state (34 atoms, 25 k-points, further k-points of its own for the field's response, spin-polarised): 6.7 min on 16 vCPUs (Intel Xeon).", "Together these used 23 vCPU-hours."]}}